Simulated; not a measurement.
{"formula": "Pt2AuB", "space_group": "R-3m", "property": "electric field gradients and quadrupole couplings", "method": {"name": "r²SCAN", "program": "dft", "known_error": "These runs use's own PAW data, which differ from the ground state's."}, "notes": ["The gradients are for atoms at rest. Vzz is the tensor's principal value of largest size. A coupling is the size of eQVzz/h, for the isotope's tabulated quadrupole moment Q (Stone, IAEA, INDC(NDS)-0833, 2021).", "Spin–orbit coupling is left out, which can move the gradients at and beside Pt and Au. In our tests it moved some heavy elements' by next to nothing, and Bi's in Bi₂Se₃ by over half.", "We haven't compared a gradient at Pt with measurement, so the known error doesn't cover it."], "caution": "Some of these results are doubtful; see the notes after them.", "values": {"sites": {"Pt": {"Vzz_1e21_V_per_m2": -9.14, "asymmetry": 0.0}, "Au": {"Vzz_1e21_V_per_m2": -18.4, "asymmetry": 0.0, "Vzz_axis": "along c", "isotope": "197Au", "quadrupole_coupling_size_MHz": 244, "highest_NQR_line_MHz": 122}, "B": {"Vzz_1e21_V_per_m2": 0.54, "asymmetry": 0.0, "isotope": "11B", "quadrupole_coupling_size_MHz": 0.532, "highest_NQR_line_MHz": 0.266}}}, "structure": {"cell": {"a": 3.278, "c": 18.696}, "sites": [["Pt", "6c", 0, 0, 0.2231], ["Au", "3a", 0, 0, 0], ["B", "3b", 0, 0, 0.5]], "relaxed_in": "r²SCAN", "starting_structure": "a calculated one from the Alexandria database"}, "ground_state": {"method": "r²SCAN", "program": "dft", "energy_above_hull_meV_per_atom": 67, "magnetic_order": "none"}, "notes_on_the_results": {"notes": ["By Löwdin's projections in the DFT code, Au's d orbitals hold 9.73 electrons, and dxy + dx²−y² − (dxz + dyz)/2 − dz² is +0.04, with z along the axis of Vzz. These counts move charge from anions to cations, so they compare only between sites with like neighbours, and to about 0.03 electron. A positive imbalance makes Vzz more positive, but uneven p orbitals, which aren't counted, often outweigh it.", "The gradient at Pt is what is left of large parts that cancel.", "The gradient at Au is less sure than the known error says. Those of linear gold(I) were 11 to 38% too small, and those of square-planar gold(III) up to 1.9 mm/s off, most of all where the measured one is near zero.", "At Pt and B, a coarser mesh of k-points may change the gradient by up to a quarter, or by 0.04 × 10²¹ V/m² where it is small."]}, "run_times": {"this_property": ["r²SCAN single point with electric field gradients (4 atoms, 19,652 k-points): 3.5 min on 4 vCPUs (Intel Xeon).", "r²SCAN single point with electric field gradients on a coarser k-mesh as a check (4 atoms, 8,000 k-points): 58 s on 4 vCPUs (Intel Xeon).", "r²SCAN single point (4 atoms, 4,000 k-points): 22 s on 4 vCPUs (AMD EPYC).", "Together these used 19 vCPU-minutes."]}}